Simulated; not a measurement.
{"material": "Ga0.75Sc0.25N with Y on 4.17% of the cation sites, stress-free", "wanted": "its permittivity, stiffness and piezoelectric constants", "series": ["Wurtzites with 2 Y on cation sites, in a cell of 48 formula units, stress-free: the host changes", "Ga0.75Sc0.25N with 2 X on cation sites, in a cell of 48 formula units, stress-free: the element X changes", "Ga0.75Sc0.25N with n Y on cation sites, in a cell of 48 formula units, stress-free: the number n changes"], "method": "Plane-wave PAW DFT in our DFT code, at 0 K, in a neutral periodic cell of 48 formula units, Ga34Sc12Y2N48, with a smooth cutoff centred at 570 eV (510 in HSE06). Structures were searched with the learned potential PET-MAD, and relaxed on the forces of r²SCAN+rVV10. The cations are in one fixed quasi-random arrangement. The cell's a and c are relaxed, and it keeps its hexagonal shape. Values in r²SCAN, PBEsol, LDA and HSE06 are each relaxed again in that functional, on its own lattice. Gaps are between the last filled and the first empty level on four k-points that include Γ, after a search for lower electronic states. Optical permittivities and Born charges are by perturbation theory, on k-points that our DFT code refines. The ions' harmonic response, the stiffness and the Berry phases are by finite differences on a shifted 2×2×2 k-mesh, and in HSE06 on those four points.", "definitions": "Permittivities are relative and at fixed strain, stiffnesses are at fixed field, and piezoelectric constants are the proper ones. All are those of one domain, with no part from moving walls, hopping defects or a change of phase. Axis 3 is c, from a cation to the anion that it bonds along c, and the tensors are averaged about it. d33f = e33/C33 and e31f = e31 − e33·C13/C33 are a clamped film's, kt² = e33²/(e33² + ε₀·ε33·C33), and the sound speed is the longitudinal one at open circuit. The effective polar frequency is that at which one vibration with all the Born charges' strength would give the ions' part of the permittivity. The shifts are means along axis 3, for a field or a strain along it, and linearity is tested only there. Coordinations are Hoppe's effective ones.", "known_errors": ["Mean errors of r²SCAN+rVV10 against measurements at room temperature, with marks that were set beforehand: undoped wurtzites' stiffness, 5% on 15 values (mark 10%); undoped wurtzites' piezoelectric constants, 17% on 6 values (mark 20%); undoped wurtzites' static permittivity, 8% on 5 values (mark 15%); d33 in wurtzite alloys other than AlScN, 57% on 4 values (mark 30%), which misses; their gain in d33, 37% on 6 changes with doping (mark 50%); wurtzites' optical permittivity, 12% on 11 values (mark 10%) and 37% on 5 changes with doping (mark 50%), which misses.", "For GaN alone, the sizes were off by these amounts: static permittivity +0 to +1% (2 values); stiffness −2 to +5% (5 values); optical permittivity +1% (1 value).", "Most alloys' measured values are films' or resonators', and laboratories differ by up to about half, so that error may not all be the method's. Strained films, GaN's piezoelectric constants and hosts other than AlN, GaN and ZnO weren't checked against measurements.", "Against denser k-meshes, in three alloys, the semilocal permittivities, stiffnesses and e33 moved by 0.2% at most, and the shears' e by under 2%.", "In 8 polar cells VASP, along our DFT code's patterns of shifts, differed on average by 12.6% in the ions' part of ε33, 1.2% in e33 and 0.3% in C33.", "In 12 nitride alloys, the standard deviation between two or three quasi-random arrangements was 0 to 8% in e33, 1 to 12% in d33f and 0 to 5% in ε33."], "phases": {"wurtzite": {"static_permittivity_33": {"r²SCAN+rVV10": 13.1, "r²SCAN": 13.15, "PBEsol": 13.86, "LDA": 13.51, "HSE06": 12.68}, "static_permittivity_11": {"r²SCAN+rVV10": 10.67, "r²SCAN": 10.74, "PBEsol": 11.27, "LDA": 10.96, "HSE06": 10.3}, "optical_permittivity_33": {"r²SCAN+rVV10": 5.88, "r²SCAN": 5.86, "PBEsol": 6.41, "LDA": 6.3, "HSE06": 5.48}, "optical_permittivity_11": {"r²SCAN+rVV10": 5.76, "r²SCAN": 5.75, "PBEsol": 6.25, "LDA": 6.16, "HSE06": 5.37}, "e33_C_per_m2": {"r²SCAN+rVV10": 1.71, "r²SCAN": 1.62, "PBEsol": 1.69, "LDA": 1.81, "HSE06": 1.64}, "e31_C_per_m2": {"r²SCAN+rVV10": -0.54, "r²SCAN": -0.51, "PBEsol": -0.53, "LDA": -0.57, "HSE06": -0.51}, "e15_C_per_m2": {"r²SCAN+rVV10": -0.29, "r²SCAN": -0.27, "PBEsol": -0.28, "LDA": -0.3, "HSE06": -0.27}, "d33_pm_per_V": {"r²SCAN+rVV10": 11.4, "r²SCAN": 10.5, "PBEsol": 12.0, "LDA": 12.5, "HSE06": 10.4}, "d31_pm_per_V": {"r²SCAN+rVV10": -4.5, "r²SCAN": -4.1, "PBEsol": -4.7, "LDA": -4.9, "HSE06": -4.1}, "d15_pm_per_V": {"r²SCAN+rVV10": -3.8, "r²SCAN": -3.4, "PBEsol": -3.9, "LDA": -4.1, "HSE06": -3.3}, "d33f_pm_per_V": {"r²SCAN+rVV10": 6.97, "r²SCAN": 6.56, "PBEsol": 7.29, "LDA": 7.42, "HSE06": 6.57}, "e31f_C_per_m2": {"r²SCAN+rVV10": -1.39, "r²SCAN": -1.28, "PBEsol": -1.38, "LDA": -1.5, "HSE06": -1.29}, "thickness_coupling_kt2_percent": {"r²SCAN+rVV10": 9.3, "r²SCAN": 8.3, "PBEsol": 9.1, "LDA": 10.1, "HSE06": 8.8}, "C33_GPa": {"r²SCAN+rVV10": 246, "r²SCAN": 246, "PBEsol": 232, "LDA": 243, "HSE06": 249}, "C11_GPa": {"r²SCAN+rVV10": 287, "r²SCAN": 285, "PBEsol": 273, "LDA": 289, "HSE06": 292}, "C12_GPa": {"r²SCAN+rVV10": 142, "r²SCAN": 137, "PBEsol": 135, "LDA": 146, "HSE06": 138}, "C13_GPa": {"r²SCAN+rVV10": 121, "r²SCAN": 117, "PBEsol": 116, "LDA": 125, "HSE06": 118}, "C44_GPa": {"r²SCAN+rVV10": 77, "r²SCAN": 77, "PBEsol": 72, "LDA": 75, "HSE06": 81}, "sound_speed_along_c_km_per_s": {"r²SCAN+rVV10": 7.14, "r²SCAN": 7.13, "PBEsol": 6.93, "LDA": 7.04, "HSE06": 7.18}, "gap_eV": {"r²SCAN+rVV10": 2.79, "r²SCAN": 2.8, "PBEsol": 2.35, "LDA": 2.54, "HSE06": 3.58}, "lattice_constants_A": {"r²SCAN+rVV10": [3.296, 5.201], "r²SCAN": [3.302, 5.217], "PBEsol": [3.297, 5.203], "LDA": [3.267, 5.153], "HSE06": [3.301, 5.211]}, "what_explains_them_in_r²SCAN+rVV10": {"c_over_a": 1.578, "mean_u": 0.3857, "least_and_most_buckling_of_a_column_A": [0.38, 0.67], "volume_per_cation_site_A3": 24.47, "density_g_per_cm3": 5.317, "by_element": {"Ga": {"coordination": 4.0, "bond_A": 1.958, "bader_charge_e": 1.64, "born_charge_11_33_e": [2.7, 2.78], "shift_against_N_pm_per_MV_per_cm": 0.27, "shift_against_N_pm_per_percent_of_strain": 0.86}, "Sc": {"coordination": 4.0, "bond_A": 2.081, "bader_charge_e": 1.89, "born_charge_11_33_e": [3.04, 3.32], "shift_against_N_pm_per_MV_per_cm": 0.43, "shift_against_N_pm_per_percent_of_strain": 2.23}, "Y": {"coordination": 4.0, "bond_A": 2.208, "bader_charge_e": 1.99, "born_charge_11_33_e": [3.26, 3.49], "shift_against_N_pm_per_MV_per_cm": 0.55, "shift_against_N_pm_per_percent_of_strain": 2.92}, "N": {"coordination": 3.9, "bond_A": 1.987, "bader_charge_e": -1.72, "born_charge_11_33_e": [-2.81, -2.94]}}, "largest_shear_stress_that_the_held_shape_leaves_GPa": 0.2, "effective_polar_frequency_11_33_per_cm": [534, 462], "ions'_part_of_the_permittivity_33": {"linear": 7.22, "between fields of ±1 MV/cm": 7.23}, "with_the_ions_clamped": {"e33_C_per_m2": -0.86, "C33_GPa": 367}, "ions'_part_of_e33_C_per_m2": {"linear": 2.57, "between strains of ±0.5%": 2.57}}}}, "changes": {"from": "GaN with Sc on 25% of the cation sites, stress-free", "the wurtzite phase's static permittivity along c": {"r²SCAN+rVV10": 0.6, "r²SCAN": 0.58, "PBEsol": 0.65, "LDA": 0.69, "HSE06": 0.55, "methods_agree_on_the_sign": "yes"}, "the wurtzite phase's e33, in C/m²": {"r²SCAN+rVV10": 0.19, "r²SCAN": 0.19, "PBEsol": 0.21, "LDA": 0.23, "HSE06": 0.19, "methods_agree_on_the_sign": "yes"}, "the wurtzite phase's d33 with its plane clamped, in pm/V": {"r²SCAN+rVV10": 1.33, "r²SCAN": 1.26, "PBEsol": 1.51, "LDA": 1.55, "HSE06": 1.24, "methods_agree_on_the_sign": "yes"}, "the wurtzite phase's thickness coupling kt², in %": {"r²SCAN+rVV10": 2.1, "r²SCAN": 1.9, "PBEsol": 2.3, "LDA": 2.6, "HSE06": 2.1, "methods_agree_on_the_sign": "yes"}, "the wurtzite phase's C33, in GPa": {"r²SCAN+rVV10": -23, "r²SCAN": -24, "PBEsol": -24, "LDA": -26, "HSE06": -24, "methods_agree_on_the_sign": "yes"}}, "r²SCAN+rVV10_structure_of_the_wurtzite_phase": {"cell_A": [[9.888, 0.0, 0.0], [0.0, 11.418, 0.0], [0.0, 0.0, 10.402]], "fractional_positions": {"Ga": "0.9990 0.0034 0.0007; 0.1638 0.2501 0.0007; 0.0011 0.1624 0.2507; 0.1643 0.4064 0.2494; 0.9959 0.9993 0.5010; 0.1558 0.2524 0.5024; 0.9974 0.1611 0.7518; 0.1652 0.4168 0.7536; 0.9990 0.4934 0.0020; 0.1629 0.9220 0.2531; 0.0012 0.5010 0.5058; 0.1606 0.7534 0.5121; 0.9970 0.6691 0.7530; 0.1641 0.9227 0.7489; 0.3328 0.1734 0.2605; 0.5012 0.4118 0.2540; 0.5084 0.2497 0.5021; 0.3331 0.4975 0.0068; 0.5007 0.7491 0.9966; 0.5052 0.9214 0.2539; 0.5082 0.7527 0.5038; 0.4999 0.9157 0.7479; 0.8347 0.2459 0.0052; 0.6653 0.1623 0.2556; 0.6713 0.9972 0.5039; 0.8340 0.2410 0.5004; 0.6718 0.1573 0.7487; 0.6653 0.5028 0.0043; 0.8328 0.7520 0.9967; 0.8319 0.9240 0.2526; 0.6687 0.5046 0.5015; 0.8335 0.7514 0.5071; 0.6693 0.6748 0.7528; 0.8389 0.9162 0.7492", "Sc": "0.1658 0.7541 0.9817; 0.3304 0.0030 0.0076; 0.5029 0.2529 0.0007; 0.3331 0.9976 0.4840; 0.3293 0.1668 0.7380; 0.4992 0.4184 0.7468; 0.3358 0.6739 0.2463; 0.3296 0.4958 0.4876; 0.3368 0.6650 0.7399; 0.6713 0.9949 0.9946; 0.8309 0.4073 0.2506; 0.6635 0.6733 0.2451", "Y": "0.0023 0.6706 0.2457; 0.8347 0.4121 0.7429", "N": "0.9996 0.0012 0.1902; 0.1663 0.2438 0.1910; 0.9995 0.1625 0.4385; 0.1511 0.4109 0.4361; 0.0007 0.0000 0.6885; 0.1489 0.2554 0.6898; 0.9988 0.1684 0.9417; 0.1668 0.4157 0.9433; 0.0062 0.4848 0.1871; 0.1781 0.7688 0.1786; 0.9991 0.6670 0.4592; 0.1514 0.9114 0.4406; 0.0170 0.5111 0.6920; 0.1583 0.7577 0.7041; 0.9888 0.6576 0.9452; 0.1592 0.9296 0.9351; 0.3339 0.0065 0.2165; 0.5008 0.2471 0.2023; 0.3312 0.1810 0.4517; 0.5134 0.4127 0.4430; 0.3332 0.9910 0.6862; 0.5141 0.2437 0.6905; 0.3270 0.1730 0.9388; 0.5004 0.4260 0.9468; 0.3314 0.4902 0.2004; 0.4989 0.7650 0.1836; 0.3323 0.6784 0.4534; 0.5147 0.9125 0.4406; 0.3237 0.4913 0.6846; 0.5113 0.7562 0.6899; 0.3417 0.6589 0.9437; 0.4954 0.9098 0.9355; 0.6661 0.0029 0.1955; 0.8324 0.2339 0.1929; 0.6678 0.1616 0.4432; 0.8341 0.4139 0.4595; 0.6687 0.9938 0.6940; 0.8340 0.2257 0.6842; 0.6760 0.1676 0.9363; 0.8298 0.4129 0.9602; 0.6577 0.4979 0.1918; 0.8249 0.7680 0.1820; 0.6710 0.6683 0.4452; 0.8340 0.9159 0.4425; 0.6581 0.5182 0.6873; 0.8350 0.7527 0.6950; 0.6684 0.6681 0.9436; 0.8468 0.9125 0.9353"}}, "run_times": ["one phase's search with PET-MAD, and its r²SCAN+rVV10 relaxations in our DFT code, 2 runs (96 atoms): 192 to 193 s each on 8 vCPUs (AMD EPYC).", "r²SCAN+rVV10 relaxations and responses to fields and strains, for 1 phase, in our DFT code (96 atoms): 143 s on one H200.", "the phases relaxed again in r²SCAN, in our DFT code, with steps from PET-MAD (96 atoms): 101 s on 8 vCPUs (AMD EPYC).", "r²SCAN relaxations and responses to fields and strains, for 1 phase, in our DFT code (96 atoms): 79 s on one H200.", "the phases relaxed again in PBEsol, in our DFT code, with steps from PET-MAD (96 atoms): 47 s on 8 vCPUs (AMD EPYC).", "PBEsol relaxations and responses to fields and strains, for 1 phase, in our DFT code (96 atoms): 69 s on one H200.", "the phases relaxed again in LDA, in our DFT code, with steps from PET-MAD (96 atoms): 68 s on 8 vCPUs (AMD EPYC).", "LDA relaxations and responses to fields and strains, for 1 phase, in our DFT code (96 atoms): 58 s on one H200.", "HSE06 relaxations and responses to fields and strains, for 1 phase, in our DFT code (96 atoms): 227 s on one H200."]}